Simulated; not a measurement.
{"formula": "Cm2Ti2O5S2", "space_group": "I4/mmm", "property": "orbital make-up of the electronic states", "method": {"name": "r²SCAN, with Löwdin's projections of the states", "program": "our DFT code", "known_error": "In our tests on 61 crystals, our DFT code and VASP agreed within 0.05 eV on a centre and 1 point on a share nine times in ten, but another choice of orbitals often changes a share by 10 to 60% of itself, and typically moves a centre by 0.1 eV, or by 0.3 for an early metal's d and 0.7 for a metal's p."}, "notes": ["Our DFT code projects the states on free atoms' orbitals, made orthogonal by Löwdin's method, and our own script averages over energy, so counts and shares are approximate.", "A shell's centre is the mean energy of the middle 80% of its filled states, over all its element's atoms, and its marks are the means around their 10% and 90% points. Its count includes its share of the bonds, so a formally empty shell has one too.", "What a shell has below the lowest energy that is counted, as in the 2s bands of N, O and F, is left out, so its count can be short.", "Energies are from the valence-band top, and states are counted down to −12 eV. A shell may have gaps between its marks, so its centre is a mean and needn't be a level. Weight in a distant band can pull a mark far out, and the centre too.", "In reality the 5f states of Cm are much changed by spin–orbit coupling and by correlation, which are left out, so their figures are only a rough guide.", "The shares of the highest filled and the lowest empty state are means over any states that are degenerate with them. Those within 0.3 eV can differ, since a flatter band nearby can outweigh that state.", "The rest of the states lies in shells that aren't named, such as most elements' outer s, or in no orbital, as between the atoms. Most metals' empty p shells aren't projected on, so their neighbours' counts and shares take in part of that weight.", "The d shell of Cm is wide enough to take in part of the neighbours' states, so its weight in the filled states can be too high.", "The remaining notes are on the crystal's structure and ground state.", "Nearly all the compounds of Cm from which the hull is built are copies of like elements' compounds, so a missing competing phase is likelier than usual.", "With spin–orbit coupling a gap in r²SCAN is usually too narrow, so it needn't be nearer the real one than the gap without.", "r²SCAN can choose the wrong magnetic order, or give one to a crystal that really has none."], "values": {"filled_shells": {"Cm 6d": {"electrons_per_atom": 1.6, "centre_eV": -3.93, "lower_mark_eV": -10.8, "upper_mark_eV": -1.1}, "Cm 5f": {"electrons_per_atom": 7.1, "centre_eV": -1.8, "lower_mark_eV": -2.7, "upper_mark_eV": -1.1}, "Ti 3d": {"electrons_per_atom": 2.0, "centre_eV": -4.84, "lower_mark_eV": -5.6, "upper_mark_eV": -2.9}, "O 2p": {"electrons_per_atom": 4.8, "centre_eV": -4.06, "lower_mark_eV": -5.6, "upper_mark_eV": -2.1}, "S 3p": {"electrons_per_atom": 4.6, "centre_eV": -1.88, "lower_mark_eV": -3.8, "upper_mark_eV": -0.5}}, "shares_within_0.3_eV_of_the_valence_band_top_percent": {"S 3p": 70, "Cm 5f": 16, "O 2p": 6, "Cm 6d": 4, "Ti 3d": 1, "the rest": 3}, "shares_within_0.3_eV_of_the_conduction_band_bottom_percent": {"Ti 3d": 93, "O 2p": 3, "Cm 6d": 2, "Cm 5f": 1}, "shares_of_the_highest_filled_state_percent": {"S 3p": 76, "Cm 5f": 17, "O 2p": 3, "Cm 6d": 2, "the rest": 2}, "shares_of_the_lowest_empty_state_percent": {"Ti 3d": 97, "Cm 6d": 2, "Cm 5f": 1}}, "structure": {"cell": {"a": 3.822, "c": 23.206}, "sites": [["Cm", "4e", 0, 0, 0.3338], ["Ti", "4e", 0, 0, 0.0773], ["O", "2a", 0, 0, 0], ["O", "8g", 0, 0.5, 0.0967], ["S", "4e", 0, 0, 0.2037]], "relaxed_in": "r²SCAN", "starting_structure": "a calculated one, made by putting other elements into a structure from the Materials Project or the Crystallography Open Database, with its cell estimated from like compounds, by learned potentials and a fit to DFT's volumes"}, "ground_state": {"method": "r²SCAN", "program": "our DFT code", "energy_above_hull_meV_per_atom": 0, "magnetic_order": "antiferromagnetic"}, "notes_on_the_results": {"notes": ["The remaining notes are on the crystal's structure and ground state.", "At its size, the gap in r²SCAN is typically 20 to 40% too narrow, by our tests, and can be under half the real one."]}, "run_times": {"this_property": ["Our DFT code, r²SCAN single point with density of states (22 atoms, 5×5×5 k-mesh, 1,210-point k-mesh for the density of states, spin-polarised): 2.1 min on 16 vCPUs (Intel Xeon)."]}}